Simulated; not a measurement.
{"formula": "AgCSO3F3", "space_group": "R-3", "property": "electronic permittivity and Born charges", "method": {"name": "HSE06 perturbation theory, with the ions held, on the structure from r²SCAN+rVV10", "program": "dft", "known_error": "In our tests of HSE06 on 19 crystals without moments, the electronic permittivity was typically 2% from the measured one, and at worst 35% too low."}, "notes": ["The indices and the reflectance, at normal incidence, hold well below the gap and above the vibrations, and the polarisability is by Clausius and Mossotti's relation. A single permittivity is a mean over directions, and the single index and the reflectance follow from the mean electronic permittivity. The principal indices are listed lowest first, and the birefringence is their spread.", "Tensors have x along a and y in the plane of a and b, and a Born tensor is that of the atom at its site's listed position, with a row for each direction of the field.", "The structure's stability wasn't tested in HSE06.", "The remaining notes are on the crystal's structure and ground state.", "r²SCAN+rVV10 puts Cu's and Ag's filled d levels too high, so such a compound's gap is typically 0.8 to 1.5 eV too narrow, and can close."], "values": {"electronic_permittivity": 2.34, "refractive_index": 1.53, "principal_refractive_indices": [1.501, 1.544, 1.544], "birefringence": 0.043, "reflectance_below_the_gap": 0.044, "electronic_polarisability_Å3_per_formula_unit": 9.17, "electronic_permittivity_tensor": [[2.38, 0, 0], [0, 2.38, 0], [0, 0, 2.25]], "born_charges_e": [{"site": "Ag", "mean": 1.31, "tensor": [[1.39, 0.01, 0], [-0.01, 1.39, 0], [0, 0, 1.16]]}, {"site": "C", "mean": 1.97, "tensor": [[1.78, 0, 0], [0, 1.78, 0], [0, 0, 2.35]]}, {"site": "S", "mean": 2.91, "tensor": [[3.4, -0.02, 0], [0.02, 3.4, 0], [0, 0, 1.92]]}, {"site": "O", "mean": -1.37, "tensor": [[-1.25, 0.48, 0.29], [0.47, -1.83, -0.51], [0.28, -0.49, -1.01]]}, {"site": "F", "mean": -0.7, "tensor": [[-0.42, 0.27, 0.17], [0.27, -0.88, -0.37], [0.17, -0.37, -0.79]]}]}, "structure": {"cell": {"a": 5.147, "c": 32.538}, "sites": [["Ag", "6c", 0, 0, 0.1654], ["C", "6c", 0, 0, 0.3831], ["S", "6c", 0, 0, 0.4399], ["O", "18f", 0.0072, 0.2784, 0.451], ["F", "18f", 0.0277, 0.2562, 0.6304]], "relaxed_in": "r²SCAN+rVV10", "starting_structure": "a measured one from the Crystallography Open Database"}, "ground_state": {"method": "r²SCAN+rVV10", "program": "dft", "energy_above_hull_meV_per_atom": 127, "magnetic_order": "none"}, "notes_on_the_results": {"notes": ["The remaining notes are on the crystal's structure and ground state.", "Its volume ends 6% smaller than in the measured structure from which it began. The calculation leaves out thermal and zero-point expansion."]}, "run_times": {"this_property": ["HSE06 single point (18 atoms, 16 k-points): 14 s on 16 vCPUs (AMD EPYC).", "HSE06 DFPT permittivity and Born charges with their ground state (18 atoms, 16 k-points): 5.3 min on 16 vCPUs (AMD EPYC).", "Together these used 89 vCPU-minutes."]}}